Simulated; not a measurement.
{"formula": "Fe4AlGe", "space_group": "C2/m", "property": "magnetocrystalline anisotropy and orbital moments", "method": {"name": "r²SCAN with spin–orbit coupling, in the projected form, by second variation, summed by tetrahedra, without the spins' canting", "program": "dft", "known_error": "On 20 ferromagnetic metals in our tests, given their measured structures and orders, it had the measured easy direction for 16 and the anisotropy constant within a factor of two for 10, but another order can reverse its sign. r²SCAN has no unique form for spins that can tilt. On 60 random magnets with small cells, in the DFT code but with smearing, older PAW data and coarser k-meshes, the spin–orbit part in its multicollinear form, which we trust less, differed from the projected form's by a median of 21%, and had the other sign for 6."}, "notes": ["The anisotropy field is 2K/M, the magnetic hardness is √(K/μ₀M²), and the bound on the energy product is for a coercivity as large as that field.", "The anisotropy is for 0 K, and includes the dipolar energy. We haven't tested the orbital moments against measurements.", "An element's sites are numbered as they come in the structure.", "The remaining notes are on the crystal's structure and ground state.", "r²SCAN puts the magnetic metals Cr, Fe and Co too low in energy beside many of their compounds, so one that has been made can seem unstable, most of all where that element is among its competing phases.", "r²SCAN can give a metal moments that are too large, or that the real one lacks, and can choose the wrong order."], "values": {"anisotropy_constant_MJ_per_m3": 0.068, "anisotropy_energy_meV_per_magnetic_atom": 0.008, "easy_axis": "[1 0 0.97]", "hard_axis": "[0.01 0 1]", "direction_is_clear_of_the_k_point_error": true, "anisotropy_field_T": 0.11, "magnetic_hardness_parameter": 0.19, "bound_on_the_energy_product_kJ_per_m3": 127, "spin_magnetisation_T": 1.57, "orbital_moments_μB": {"spins along [1 0 0.97]": {"Fe1": 0.051, "Fe2": 0.052}, "spins along b": {"Fe1": 0.051, "Fe2": 0.051}}}, "structure": {"cell": {"a": 8.761, "b": 4.085, "c": 5.151, "beta": 126.12}, "sites": [["Fe", "4i", 0.3312, 0, 0.0099], ["Fe", "4i", 0.3354, 0, 0.5189], ["Al", "2a", 0, 0, 0], ["Ge", "2c", 0, 0, 0.5]], "relaxed_in": "r²SCAN", "starting_structure": "a calculated one from the Alexandria database"}, "ground_state": {"method": "r²SCAN", "program": "dft", "energy_above_hull_meV_per_atom": 39, "magnetic_order": "ferromagnetic"}, "notes_on_the_results": {"notes": ["Spin–orbit coupling is added to the collinear state by second variation. In r²SCAN the spin moments within atomic spheres are Fe1 2.62, Fe2 2.62, Al −0.08 μB.", "The easiest direction is [1 0 0.97]. Spins along b cost 0.0080 meV per magnetic atom more, and along [0.01 0 1], the hardest, 0.0387. The barrier between the first two is K = 0.068 MJ/m³, to within about 0.016 from the k-points and how they are summed.", "In meV per magnetic atom, the energy along b less that along [1 0 0.97] is made of +0.0075 from spin–orbit coupling in second variation with smearing, +0.0002 from removing the smearing and +0.0003 from the dipolar fields between the atoms (without a sample's shape). Half the change in each element's spin–orbit energy is Fe +0.0071, Al −0.0001, Ge +0.0006. That splits what two elements cause together equally between them, and would add up to the first part if second order were exact.", "Orbital moments are means over a site's atoms, projected on orthogonalised (Löwdin) atomic orbitals, in second variation, and positive where parallel to the atom's spin.", "The dipolar part is summed over the spin density of the run without spin–orbit coupling. It leaves out each atom's field on itself, taking an atom to be all the points that lie nearest to it.", "In its projected form, r²SCAN sees the spin density only along the direction that is being tested, so a tilt of the spins away from that direction has no exchange field. Symmetry lets the spins cant when they lie along some of these directions. The projected form leaves out the energy of that canting, which can exceed the whole anisotropy, and reverse its sign.", "The finest k-mesh has 4,200 points. The directions' energies are summed on it by tetrahedra, which have no smearing but converge more slowly with the k-mesh. The density, the spin and orbital moments and the elements' shares have a Gaussian smearing of 0.1 eV. The PAW data and the cutoff, of 561 eV, are the defaults of the DFT code."]}, "run_times": {"this_property": ["r²SCAN single point (6 atoms, 525 k-points, spin-polarised): 28 s on 4 vCPUs (Intel Xeon).", "NumPy and SciPy, dipolar sum over the spin density: 4 s on 4 vCPUs (Intel Xeon).", "r²SCAN single point with force-theorem magnetic anisotropy, continued from the converged state (6 atoms, 525 k-points, 4,200-point k-mesh for the non-self-consistent bands, spin-polarised): 5.6 min on 4 vCPUs (Intel Xeon).", "Together these used 24 vCPU-minutes."]}}